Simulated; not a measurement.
{"property": "how strain changes a hop's barrier", "host": "θ-Al2O3", "formula": "Al2O3", "defect": "an interstitial Na", "symbol": "Na_i", "method": "Plane-wave PAW DFT, in a supercell of 190 sites with one k-point away from Γ, Gaussian smearing of 0.01 eV and no symmetry, at 0 K and without vibrations, dispersion or spin–orbit coupling. The starts are the lowest form and the highest saddle of the lowest path for long-range travel that a search with elastic bands had found in r²SCAN, without strain and with an older build. r²SCAN relaxed the atoms to 0.005 eV/Å without strain, and to 0.01 at each strain of the series. The saddle, to twice those forces, came from a minimum-mode search that tested its curvature and order once but not its ends, and was mostly followed by relaxations across that mode and our own Newton steps along it. HSE06 and PBEsol each moved the atoms again, without strain. Each method has its own lattice and elastic constants, and its cutoff's middle is 570 eV in r²SCAN, 510 eV in HSE06 and 510 eV in PBEsol. Each relaxed cell was searched for lower electronic states. A strained one starts from the unstrained structure and magnetic order, so another form may come lower under strain. Dipoles come from the stress less the perfect supercell's, averaged over the defect's own symmetry. Charged formation energies have Kumagai and Oba's correction, with r²SCAN's static permittivity and its slope in the strain. Their dipoles take the band edge's own slope, in place of the program's estimated offset. A barrier is a plain difference of energies.", "known_error": "This kind missed its check against measurements. The main methods missed five measured migration volumes, all small, by 93% of their mean size on average. Only one was in a host with a gap, germanium, where r²SCAN has the right sign but over twice the size. No saddle's anisotropy was checked. A migration volume can depend on the supercell's size, mostly in oxides and Ge. In r²SCAN a larger supercell changed 13 of 77 migration volumes by over 10% and 0.5 Å³, with a median of 19% among those. Ten of them were among the 32 in oxides, and two among the five in Ge.", "definitions": "Strain and stress are positive in tension. The conventional cell's a lies along x and its b in the plane of x and y, and tensors are listed as xx, yy, zz, yz, xz and xy. The elastic dipole is minus the formation energy's slope in the strain, with the atoms' chemical potentials fixed. The relaxation volume is that energy's slope in the pressure, where 1 Å³ is 6.24 meV/GPa. It's the crystal's change of volume at a fixed number of sites. An atom's listed neighbours are only its nearest, and may leave out bonds that are over about a tenth longer. A charged defect's values depend on where its electrons go, and have the Fermi level tied to the valence band's top unless they name the conduction band. Where a strain splits either edge, dipoles and slopes take its mean. The barrier is the saddle's energy over the lowest form's, which needn't lie beside it, and leaves out the defect's formation. The migration dipole is the saddle's less the mean over the lowest form's orientations, and a positive migration volume means that pressure raises the barrier. Under biaxial strain the crystal is a film on the named plane with a free face, and under uniaxial stress a bar along the named direction with free sides, both by linear elasticity.", "notes": ["Another saddle on the path lay within 0.15 eV of this one, and could become the highest under strain.", "Another form lay within 0.15 eV of the lowest, and could fall below it under strain.", "This charge needn't be the stable one at a given Fermi level.", "Without strain, one such path runs only along one line, or any equivalent one, and the search found none as low that spreads further."], "host_crystal": {"space_group": "C2/m", "a_b_c_Å": {"r²SCAN": [11.809, 2.91, 5.621], "HSE06": [11.802, 2.908, 5.615], "PBEsol": [11.814, 2.919, 5.635]}, "β_in_r²SCAN_degrees": 104.1, "volume_per_atom_Å3": {"r²SCAN": 9.37, "HSE06": 9.35, "PBEsol": 9.42}, "bulk_modulus_GPa": {"r²SCAN": 203, "HSE06": 203, "PBEsol": 190}, "elastic_constants_in_r²SCAN_GPa": {"C11": 298, "C12": 123, "C13": 147, "C15": -30, "C22": 428, "C23": 71, "C25": 16, "C33": 444, "C35": 17, "C44": 83, "C46": 23, "C55": 113, "C66": 133}, "band_gap_eV": {"r²SCAN": 5.57, "HSE06": 6.6, "PBEsol": 4.55}, "gap_under_pressure_meV_per_GPa": {"r²SCAN": 44.9, "HSE06": 45.4, "PBEsol": 44.9}}, "lowest_form": {"charge": 1, "net_spin_μB": 0, "structure_in_r²SCAN": {"point_group_within_0.1_Å": "m", "in_words": "One Na lies between the sites, with 1 O at 1.92 Å, 2 O at 2.07 Å, 2 Al at 2.33 Å, 2 O at 2.33 Å, 1 O at 2.52 Å and 3 Al at 2.60 to 2.77 Å. The host's other largest moves are O by 0.44 Å.", "nearest_atoms_Å": ["Na 0.00 0.00 0.00", "O -1.91 0.00 0.15", "O 1.08 1.48 -0.96", "O 1.08 -1.48 -0.96", "Al 1.54 1.56 0.77", "O 0.07 1.43 1.85", "Al 1.54 -1.56 0.77", "O 0.07 -1.42 1.85", "O 2.31 0.00 1.01", "Al 1.36 0.00 -2.21", "Al -2.09 -0.01 -1.62", "Al -1.91 -1.49 1.35"]}, "Bader_charges_and_volumes_in_r²SCAN": "Na +0.82 e and 5.9 Å³; the perfect host's Al +2.59 e and 3.3 Å³; the perfect host's O -1.73 e and 13.4 Å³", "elastic_dipole_eV": {"r²SCAN": [21.3, 16.3, 3.5, 0.0, 1.9, 0.0], "HSE06": [21.2, 16.3, 3.4, 0.0, 2.1, 0.0], "PBEsol": [20.1, 15.8, 3.6, 0.0, 2.1, 0.0]}, "relaxation_volume_Å3": {"r²SCAN": 11.9, "HSE06": 11.9, "PBEsol": 12.5}, "relaxation_volume_with_the_Fermi_level_at_the_conduction_band_Å3": {"r²SCAN": 19.1, "HSE06": 19.2, "PBEsol": 19.7}}, "saddle": {"charge": 1, "net_spin_μB": 0, "structure_in_r²SCAN": {"point_group_within_0.1_Å": "1", "in_words": "One Na lies between the sites, with 4 O at 1.94 to 2.18 Å, 2 Al at 2.34 to 2.37 Å, 2 O at 2.35 to 2.41 Å and 3 Al at 2.66 to 2.76 Å. The host's other largest moves are Al by 0.65 Å, O by 0.37 Å and O by 0.32 Å.", "nearest_atoms_Å": ["Na 0.00 0.00 0.00", "O 1.93 -0.18 0.00", "O -1.08 1.31 1.15", "O 0.02 1.27 -1.76", "O -0.93 -1.63 1.11", "Al -1.38 -1.78 -0.60", "O 0.04 -1.62 -1.71", "Al -1.89 1.36 -0.42", "O -2.22 -0.27 -0.89", "Al 1.96 1.32 -1.21", "Al -1.25 -0.18 2.38", "Al 2.13 -0.17 1.76", "O -4.03 1.30 -0.05"]}, "Bader_charges_and_volumes_in_r²SCAN": "Na +0.82 e and 5.9 Å³", "elastic_dipole_eV": {"r²SCAN": [20.1, 19.0, 7.1, 0.2, 1.7, -0.2], "HSE06": [20.0, 19.0, 6.8, 0.2, 2.0, -0.2], "PBEsol": [19.1, 18.4, 7.0, 0.2, 2.0, -0.1]}, "relaxation_volume_Å3": {"r²SCAN": 12.9, "HSE06": 12.9, "PBEsol": 13.5}, "relaxation_volume_with_the_Fermi_level_at_the_conduction_band_Å3": {"r²SCAN": 20.1, "HSE06": 20.1, "PBEsol": 20.7}}, "hop": {"largest_moves_between_its_ends": "Al by (-0.9, 0.0, 0.7) Å", "barrier_eV": {"r²SCAN": 0.37, "HSE06": 0.34, "PBEsol": 0.31}, "migration_dipole_eV": {"r²SCAN": [-1.2, 2.8, 3.6, 0.2, -0.2, -0.2], "HSE06": [-1.2, 2.8, 3.4, 0.2, -0.1, -0.2], "PBEsol": [-1.0, 2.6, 3.4, 0.2, -0.1, -0.1]}, "migration_volume_Å3": {"r²SCAN": 1.0, "HSE06": 1.0, "PBEsol": 1.0}, "slopes_of_the_barrier": {"meV_per_%_of_biaxial_strain": {"(0 0 1)": {"r²SCAN": 3, "HSE06": 2, "PBEsol": 3}}, "meV_per_%_of_strain_under_uniaxial_stress": {"[1 0 0]": {"r²SCAN": 30, "HSE06": 29, "PBEsol": 28}}}, "classical_rates_with_an_assumed_prefactor_of_1e13_per_s": {"at_400_°C": {"log10_of_hops_per_s": {"r²SCAN": 10.3, "HSE06": 10.4, "PBEsol": 10.7}, "factor_at_1_GPa_of_pressure": {"r²SCAN": 0.89, "HSE06": 0.9, "PBEsol": 0.9}, "range_of_the_methods_in_decades": 0.4}}}, "agreement_of_the_methods": "Each of the defect's volumes and slopes has 3 methods. Of the 6 that aren't close to zero, they agree on every sign, and their range is a median 5% of the largest size.", "series_in_r²SCAN": {"hydrostatic_pressure": {"volume_change_%": [-1.5, 0.0, 1.5], "pressure_GPa": [3.14, 0.0, -2.97], "lowest_form": {"mean_distance_from_Na_to_its_3_nearest_O_Å": [2.011, 2.02, 2.029]}, "saddle": {"mean_distance_from_Na_to_its_2_nearest_O_Å": [1.988, 1.997, 2.005]}, "barrier_eV": [0.387, 0.367, 0.347]}, "biaxial_strain_on_(0 0 1)": {"strain_%": [-2.0, -1.0, 0.0, 1.0, 2.0], "stress_GPa": [-8.51, -4.3, 0.0, 4.27, 8.45], "volume_change_per_unit_strain": 1.5, "lowest_form": {"mean_distance_from_Na_to_its_3_nearest_O_Å": [1.997, 2.009, 2.02, 2.032, 2.046]}, "saddle": {"mean_distance_from_Na_to_its_2_nearest_O_Å": [1.974, 1.985, 1.997, 2.008, 2.02]}, "barrier_eV": [0.352, 0.362, 0.367, 0.367, 0.363]}, "uniaxial_stress_along_[1 0 0]": {"strain_%": [-1.0, 0.0, 1.0], "stress_GPa": [-2.09, 0.0, 2.14], "volume_change_per_unit_strain": 0.45, "lowest_form": {"mean_distance_from_Na_to_its_3_nearest_O_Å": [2.018, 2.02, 2.022]}, "saddle": {"mean_distance_from_Na_to_its_2_nearest_O_Å": [1.995, 1.997, 1.998]}, "barrier_eV": [0.337, 0.367, 0.398]}}, "run_times": ["r²SCAN relaxation and search for lower states of the perfect supercell, in the DFT code (190 atoms): 121 s on 8 vCPUs (AMD EPYC).", "r²SCAN relaxation and search for lower states, in the DFT code (191 atoms): 168 s on 8 vCPUs (Intel Xeon).", "r²SCAN relaxations and searches for lower states under strain of the perfect supercell, in the DFT code, 3 runs (190 atoms): 175 to 450 s each on 8 vCPUs (AMD EPYC).", "r²SCAN relaxations and searches for lower states under strain, in the DFT code (191 atoms): 726 s on 8 vCPUs (AMD EPYC).", "r²SCAN saddle search and search for lower states, in the DFT code (191 atoms): 498 s on 8 vCPUs (AMD EPYC).", "r²SCAN saddle searches and searches for lower states under strain, in the DFT code (191 atoms): 767 s on 8 vCPUs (AMD EPYC).", "HSE06 relaxation and search for lower states of the perfect supercell, in the DFT code (190 atoms): 25 s on one H200.", "HSE06 relaxation and search for lower states, in the DFT code (191 atoms): 24 s on one H200.", "HSE06 saddle search and search for lower states, in the DFT code (191 atoms): 26 s on one H200.", "PBEsol relaxation and search for lower states of the perfect supercell, in the DFT code (190 atoms): 55 s on 8 vCPUs (AMD EPYC).", "PBEsol relaxation and search for lower states, in the DFT code (191 atoms): 85 s on 8 vCPUs (Intel Xeon).", "PBEsol saddle search and search for lower states, in the DFT code (191 atoms): 65 s on 8 vCPUs (AMD EPYC)."]}